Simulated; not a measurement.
{"series": "Hyperfine couplings: oxygen vacancies in amorphous In–Ga–Zn oxide (In:Ga:Zn = 3:1:2)", "what_changes": "the site", "about": "These values are gathered from the members' own records, and the series may have further members that aren't given here. A pair of members is compared in the methods that have both. The methods disagree on it if two put it in opposite orders, each by more than any stated margin, and it's otherwise too close to tell if one is within that margin. Signs are counted likewise. A percentage is null where the mean size is within the margin. Agreement between methods doesn't show that they're right.", "quantities": [{"quantity": "the standard deviation of the whole ESR pattern at charge +1, in mT", "methods_and_checks": ["Plane-wave PAW DFT in VASP 6.6.1, with the potentials In_d, Ga_d_GW, Zn, O and H, at 450 eV, in a periodic amorphous cell of about 72 metal atoms, made self-consistent at the one k-point (¼, ¼, ¼). Each run begins with a rough one in PBEsol, which in a charged cell gives a BRMIX warning, as it starts from neutral atoms. Every run is a single point at a structure that r²SCAN relaxed in our DFT code, in a cell that a learned potential had quenched. A defect's structure is a minimum from a search about one site. It needn't be the lowest there, nor its charge the stable one. The cell has one defect for about 100 O, and a uniform background cancels any charge. Its O are matched to the perfect film's by the least movement, which also names any vacant site, and a distance from the defect is from the nearest of that site and its H. r²SCAN and LAK are meta-GGAs, and HSE06 is a screened hybrid. A hyperfine coupling, as ESR or ENDOR sees it, is between the cell's one unpaired electron and a nucleus, with the atoms at rest, scalar relativity and no spin–orbit coupling. It has an isotropic (Fermi contact) part and a dipolar one, and its principal values include both. The core's polarisation is included for O, and left out for the metals. The nuclear g-factors are 5.586 for ¹H, −0.758 for ¹⁷O, 1.231 for ¹¹⁵In, 1.344 for ⁶⁹Ga and 0.350 for ⁶⁷Zn, from PySCF's table. An atom's spin is that within its own sphere, so the atoms' spins add up to less than one, and H's small sphere holds only about 37% of a neutral H atom's. The spread is the share of the atoms over which the spin lies, by the participation ratio of their spins' sizes. The pattern's standard deviation is that in field of all the ESR lines together, resolved splittings included, from the couplings of all the cell's In, Ga and H, taken as those isotopes, over all directions, at a g of 2 and in a much greater field. It isn't one line's width, and where one nucleus gives most of it, ESR may see separate lines. In, Ga and Zn count as bonded to O within 2.65, 2.35 and 2.5 Å, and to H within 2.45, 2.2 and 2.25, and H to O within 1.3. Such a form is almost never the stable one, and many sites have none. Of about 2,100, 99% lay over the mean of the two neighbouring charges in HSE06, and a neutral H atom by 1.7 to 3.2 eV. In eight small radicals in r²SCAN, each element's largest principal values were on average within 3% of those of PySCF with all electrons. In another, whose spin lies in a p orbital of O, r²SCAN's isotropic part there was 50% too large, and HSE06's 4%. At a Zn with spin in its d shell, the core's term that is left out can exceed the isotropic coupling. In six defects' cells in r²SCAN, four k-points moved the largest isotropic coupling by at most 3%, though in three the gap closed, so a larger cell, which wasn't tried, might not hold the electron so. LAK's and HSE06's values are at r²SCAN's structure, and would differ at their own. No second code has repeated a film. Against the largest principal values at ten nuclei, of interstitial Zn in ZnSe, H in CaF₂, muonium in MgO and the radicals ZnH, GaO and InO, HSE06's median miss was 5%, with eight within 30%, which passes our bars of 15% and three quarters. r²SCAN's was 5%, and LAK's 6%. But the only Ga and In among them, in GaO and InO, were 46 and 68% too small in HSE06, 30 and 44% in r²SCAN, and 10 and 12% in LAK. We found no measured coupling of a vacancy, or in a film."], "members": [{"member": "cell 1, site 101", "note": "Its form is shallow in r²SCAN, and may ionise in a larger cell.", "r²SCAN": 192.5, "LAK": 192.0, "HSE06": 211.1}, {"member": "cell 1, site 154", "note": "Its form lies over another that a wider search found at its site.", "r²SCAN": 24.2, "LAK": 22.7, "HSE06": 23.8}, {"member": "cell 1, site 154, from a later search", "note": "Its form is shallow in r²SCAN, and may ionise in a larger cell.", "r²SCAN": 44.5, "LAK": 34.1, "HSE06": 41.2}, {"member": "cell 2, site 140", "note": "Its form is shallow in r²SCAN, and may ionise in a larger cell.", "r²SCAN": 531.3, "LAK": 609.4, "HSE06": 607.3}, {"member": "cell 2, site 143", "note": "Its form is shallow in r²SCAN, and may ionise in a larger cell.", "r²SCAN": 321.8, "LAK": 341.2, "HSE06": 360.3}, {"member": "cell 2, site 148", "note": "Its form is shallow in r²SCAN, and may ionise in a larger cell. Its form is a separate and much higher structure.", "r²SCAN": 101.7, "LAK": 97.6, "HSE06": 108.7}, {"member": "cell 3, site 132", "r²SCAN": 36.4, "LAK": 37.4, "HSE06": 38.8}, {"member": "cell 3, site 135", "r²SCAN": 114.8, "LAK": 107.8, "HSE06": 118.7}, {"member": "cell 3, site 82", "r²SCAN": 203.8, "LAK": 194.4, "HSE06": 219.3}, {"member": "cell 4, site 139", "note": "Its form relaxes to another structure in HSE06.", "r²SCAN": 98.1, "LAK": 98.7, "HSE06": 108.3}, {"member": "cell 4, site 73", "note": "Its form is shallow in r²SCAN, and may ionise in a larger cell.", "r²SCAN": 328.6, "LAK": 328.0, "HSE06": 355.2}, {"member": "cell 5, site 165", "r²SCAN": 482.1, "LAK": 496.1, "HSE06": 516.6}, {"member": "cell 5, site 86", "note": "Its form is shallow in r²SCAN, and may ionise in a larger cell.", "r²SCAN": 273.9, "LAK": 281.1, "HSE06": 295.2}, {"member": "cell 6, site 148", "r²SCAN": 282.2, "LAK": 275.0, "HSE06": 300.3}, {"member": "cell 6, site 90", "note": "Its form is shallow in r²SCAN, and may ionise in a larger cell.", "r²SCAN": 441.9, "LAK": 451.2, "HSE06": 479.5}, {"member": "cell 7, site 147", "r²SCAN": 274.8, "LAK": 280.9, "HSE06": 299.4}, {"member": "cell 7, site 76", "note": "Its form is shallow in r²SCAN, and may ionise in a larger cell.", "r²SCAN": 104.5, "LAK": 110.4, "HSE06": 109.0}], "agreement": {"margin": 1.0, "all methods": {"on_each_member's_sign": {"agree": 17, "disagree": 0}, "on_each_pair's_order": {"agree": 127, "disagree": 6, "too_close_to_tell": 3}}, "LAK against r²SCAN": {"on_each_member's_sign": {"agree": 17, "disagree": 0}, "on_each_pair's_order": {"agree": 129, "disagree": 6, "too_close_to_tell": 1}, "mean_difference": 5.94, "mean_absolute_difference_as_percent_of_the_mean_size": 4.7, "mean_absolute_difference_in_changes_between_members_as_percent_of_their_mean_size": 9.6}, "HSE06 against r²SCAN": {"on_each_member's_sign": {"agree": 17, "disagree": 0}, "on_each_pair's_order": {"agree": 130, "disagree": 1, "too_close_to_tell": 5}, "mean_difference": 19.7, "mean_absolute_difference_as_percent_of_the_mean_size": 8.9, "mean_absolute_difference_in_changes_between_members_as_percent_of_their_mean_size": 11.5}}}, {"quantity": "¹¹⁵In's isotropic coupling at the metal with the most spin at charge +1, in MHz", "methods_and_checks": ["Plane-wave PAW DFT in VASP 6.6.1, with the potentials In_d, Ga_d_GW, Zn, O and H, at 450 eV, in a periodic amorphous cell of about 72 metal atoms, made self-consistent at the one k-point (¼, ¼, ¼). Each run begins with a rough one in PBEsol, which in a charged cell gives a BRMIX warning, as it starts from neutral atoms. Every run is a single point at a structure that r²SCAN relaxed in our DFT code, in a cell that a learned potential had quenched. A defect's structure is a minimum from a search about one site. It needn't be the lowest there, nor its charge the stable one. The cell has one defect for about 100 O, and a uniform background cancels any charge. Its O are matched to the perfect film's by the least movement, which also names any vacant site, and a distance from the defect is from the nearest of that site and its H. r²SCAN and LAK are meta-GGAs, and HSE06 is a screened hybrid. A hyperfine coupling, as ESR or ENDOR sees it, is between the cell's one unpaired electron and a nucleus, with the atoms at rest, scalar relativity and no spin–orbit coupling. It has an isotropic (Fermi contact) part and a dipolar one, and its principal values include both. The core's polarisation is included for O, and left out for the metals. The nuclear g-factors are 5.586 for ¹H, −0.758 for ¹⁷O, 1.231 for ¹¹⁵In, 1.344 for ⁶⁹Ga and 0.350 for ⁶⁷Zn, from PySCF's table. An atom's spin is that within its own sphere, so the atoms' spins add up to less than one, and H's small sphere holds only about 37% of a neutral H atom's. The spread is the share of the atoms over which the spin lies, by the participation ratio of their spins' sizes. The pattern's standard deviation is that in field of all the ESR lines together, resolved splittings included, from the couplings of all the cell's In, Ga and H, taken as those isotopes, over all directions, at a g of 2 and in a much greater field. It isn't one line's width, and where one nucleus gives most of it, ESR may see separate lines. In, Ga and Zn count as bonded to O within 2.65, 2.35 and 2.5 Å, and to H within 2.45, 2.2 and 2.25, and H to O within 1.3. Such a form is almost never the stable one, and many sites have none. Of about 2,100, 99% lay over the mean of the two neighbouring charges in HSE06, and a neutral H atom by 1.7 to 3.2 eV. In eight small radicals in r²SCAN, each element's largest principal values were on average within 3% of those of PySCF with all electrons. In another, whose spin lies in a p orbital of O, r²SCAN's isotropic part there was 50% too large, and HSE06's 4%. At a Zn with spin in its d shell, the core's term that is left out can exceed the isotropic coupling. In six defects' cells in r²SCAN, four k-points moved the largest isotropic coupling by at most 3%, though in three the gap closed, so a larger cell, which wasn't tried, might not hold the electron so. LAK's and HSE06's values are at r²SCAN's structure, and would differ at their own. No second code has repeated a film. Against the largest principal values at ten nuclei, of interstitial Zn in ZnSe, H in CaF₂, muonium in MgO and the radicals ZnH, GaO and InO, HSE06's median miss was 5%, with eight within 30%, which passes our bars of 15% and three quarters. r²SCAN's was 5%, and LAK's 6%. But the only Ga and In among them, in GaO and InO, were 46 and 68% too small in HSE06, 30 and 44% in r²SCAN, and 10 and 12% in LAK. We found no measured coupling of a vacancy, or in a film."], "members": [{"member": "cell 1, site 101, In 19 (4 O)", "note": "Its form is shallow in r²SCAN, and may ionise in a larger cell.", "r²SCAN": 1593.0, "LAK": 1599.0, "HSE06": 1761.0}, {"member": "cell 2, site 140, In 0 (3 O)", "note": "Its form is shallow in r²SCAN, and may ionise in a larger cell.", "r²SCAN": 5166.0, "LAK": 5934.0, "HSE06": 5913.0}, {"member": "cell 2, site 143, In 22 (4 O)", "note": "Its form is shallow in r²SCAN, and may ionise in a larger cell.", "r²SCAN": 3123.0, "LAK": 3318.0, "HSE06": 3503.0}, {"member": "cell 3, site 82, In 26 (5 O)", "r²SCAN": 1764.0, "LAK": 1715.0, "HSE06": 1914.0}, {"member": "cell 4, site 73, In 24 (4 O)", "note": "Its form is shallow in r²SCAN, and may ionise in a larger cell.", "r²SCAN": 3058.0, "LAK": 3058.0, "HSE06": 3307.0}, {"member": "cell 5, site 165, In 5 (3 O)", "r²SCAN": 4696.0, "LAK": 4832.0, "HSE06": 5032.0}, {"member": "cell 5, site 86, In 10 (4 O)", "note": "Its form is shallow in r²SCAN, and may ionise in a larger cell.", "r²SCAN": 2641.0, "LAK": 2724.0, "HSE06": 2848.0}, {"member": "cell 6, site 148, In 10 (5 O)", "r²SCAN": 2747.0, "LAK": 2678.0, "HSE06": 2923.0}, {"member": "cell 6, site 90, In 26 (4 O)", "note": "Its form is shallow in r²SCAN, and may ionise in a larger cell.", "r²SCAN": 4277.0, "LAK": 4376.0, "HSE06": 4644.0}, {"member": "cell 7, site 147, In 23 (4 O)", "r²SCAN": 2495.0, "LAK": 2553.0, "HSE06": 2720.0}], "agreement": {"margin": 10.0, "all methods": {"on_each_member's_sign": {"agree": 10, "disagree": 0}, "on_each_pair's_order": {"agree": 44, "disagree": 1}}, "LAK against r²SCAN": {"on_each_member's_sign": {"agree": 10, "disagree": 0}, "on_each_pair's_order": {"agree": 44, "disagree": 1}, "mean_difference": 123.0, "mean_absolute_difference_as_percent_of_the_mean_size": 4.6, "mean_absolute_difference_in_changes_between_members_as_percent_of_their_mean_size": 16.1}, "HSE06 against r²SCAN": {"on_each_member's_sign": {"agree": 10, "disagree": 0}, "on_each_pair's_order": {"agree": 45, "disagree": 0}, "mean_difference": 300.0, "mean_absolute_difference_as_percent_of_the_mean_size": 9.5, "mean_absolute_difference_in_changes_between_members_as_percent_of_their_mean_size": 13.0}}}, {"quantity": "⁶⁹Ga's isotropic coupling at the metal with the most spin at charge +1, in MHz", "methods_and_checks": ["Plane-wave PAW DFT in VASP 6.6.1, with the potentials In_d, Ga_d_GW, Zn, O and H, at 450 eV, in a periodic amorphous cell of about 72 metal atoms, made self-consistent at the one k-point (¼, ¼, ¼). Each run begins with a rough one in PBEsol, which in a charged cell gives a BRMIX warning, as it starts from neutral atoms. Every run is a single point at a structure that r²SCAN relaxed in our DFT code, in a cell that a learned potential had quenched. A defect's structure is a minimum from a search about one site. It needn't be the lowest there, nor its charge the stable one. The cell has one defect for about 100 O, and a uniform background cancels any charge. Its O are matched to the perfect film's by the least movement, which also names any vacant site, and a distance from the defect is from the nearest of that site and its H. r²SCAN and LAK are meta-GGAs, and HSE06 is a screened hybrid. A hyperfine coupling, as ESR or ENDOR sees it, is between the cell's one unpaired electron and a nucleus, with the atoms at rest, scalar relativity and no spin–orbit coupling. It has an isotropic (Fermi contact) part and a dipolar one, and its principal values include both. The core's polarisation is included for O, and left out for the metals. The nuclear g-factors are 5.586 for ¹H, −0.758 for ¹⁷O, 1.231 for ¹¹⁵In, 1.344 for ⁶⁹Ga and 0.350 for ⁶⁷Zn, from PySCF's table. An atom's spin is that within its own sphere, so the atoms' spins add up to less than one, and H's small sphere holds only about 37% of a neutral H atom's. The spread is the share of the atoms over which the spin lies, by the participation ratio of their spins' sizes. The pattern's standard deviation is that in field of all the ESR lines together, resolved splittings included, from the couplings of all the cell's In, Ga and H, taken as those isotopes, over all directions, at a g of 2 and in a much greater field. It isn't one line's width, and where one nucleus gives most of it, ESR may see separate lines. In, Ga and Zn count as bonded to O within 2.65, 2.35 and 2.5 Å, and to H within 2.45, 2.2 and 2.25, and H to O within 1.3. Such a form is almost never the stable one, and many sites have none. Of about 2,100, 99% lay over the mean of the two neighbouring charges in HSE06, and a neutral H atom by 1.7 to 3.2 eV. In eight small radicals in r²SCAN, each element's largest principal values were on average within 3% of those of PySCF with all electrons. In another, whose spin lies in a p orbital of O, r²SCAN's isotropic part there was 50% too large, and HSE06's 4%. At a Zn with spin in its d shell, the core's term that is left out can exceed the isotropic coupling. In six defects' cells in r²SCAN, four k-points moved the largest isotropic coupling by at most 3%, though in three the gap closed, so a larger cell, which wasn't tried, might not hold the electron so. LAK's and HSE06's values are at r²SCAN's structure, and would differ at their own. No second code has repeated a film. Against the largest principal values at ten nuclei, of interstitial Zn in ZnSe, H in CaF₂, muonium in MgO and the radicals ZnH, GaO and InO, HSE06's median miss was 5%, with eight within 30%, which passes our bars of 15% and three quarters. r²SCAN's was 5%, and LAK's 6%. But the only Ga and In among them, in GaO and InO, were 46 and 68% too small in HSE06, 30 and 44% in r²SCAN, and 10 and 12% in LAK. We found no measured coupling of a vacancy, or in a film."], "members": [{"member": "cell 1, site 154, Ga 41 (3 O)", "note": "Its form lies over another that a wider search found at its site.", "r²SCAN": 542.0, "LAK": 532.0, "HSE06": 541.0}, {"member": "cell 2, site 148, Ga 37 (3 O)", "note": "Its form is shallow in r²SCAN, and may ionise in a larger cell. Its form is a separate and much higher structure.", "r²SCAN": 1204.0, "LAK": 1267.0, "HSE06": 1227.0}, {"member": "cell 3, site 132, Ga 37 (3 O)", "r²SCAN": 873.0, "LAK": 908.0, "HSE06": 944.0}, {"member": "cell 3, site 135, Ga 45 (3 O)", "r²SCAN": 1740.0, "LAK": 1802.0, "HSE06": 1746.0}, {"member": "cell 4, site 139, Ga 42 (3 O)", "note": "Its form relaxes to another structure in HSE06.", "r²SCAN": 1287.0, "LAK": 1370.0, "HSE06": 1343.0}, {"member": "cell 7, site 76, Ga 36 (3 O)", "note": "Its form is shallow in r²SCAN, and may ionise in a larger cell.", "r²SCAN": 2555.0, "LAK": 2732.0, "HSE06": 2676.0}], "agreement": {"margin": 10.0, "all methods": {"on_each_member's_sign": {"agree": 6, "disagree": 0}, "on_each_pair's_order": {"agree": 15, "disagree": 0}}, "LAK against r²SCAN": {"on_each_member's_sign": {"agree": 6, "disagree": 0}, "on_each_pair's_order": {"agree": 15, "disagree": 0}, "mean_difference": 68.3, "mean_absolute_difference_as_percent_of_the_mean_size": 5.2, "mean_absolute_difference_in_changes_between_members_as_percent_of_their_mean_size": 8.5}, "HSE06 against r²SCAN": {"on_each_member's_sign": {"agree": 6, "disagree": 0}, "on_each_pair's_order": {"agree": 15, "disagree": 0}, "mean_difference": 46.0, "mean_absolute_difference_as_percent_of_the_mean_size": 3.4, "mean_absolute_difference_in_changes_between_members_as_percent_of_their_mean_size": 6.6}}}]}